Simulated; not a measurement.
{"formula": "Pd9Cu2Sn", "space_group": "P4/mmm", "property": "orbital make-up of the electronic states", "method": {"name": "r²SCAN, with Löwdin's projections of the states", "program": "our DFT code", "known_error": "In our tests on 61 crystals, our DFT code and VASP agreed within 0.05 eV on a centre and 1 point on a share nine times in ten, but another choice of orbitals often changes a share by 10 to 60% of itself, and typically moves a centre by 0.1 eV, or by 0.3 for an early metal's d and 0.7 for a metal's p."}, "notes": ["Our DFT code projects the states on free atoms' orbitals, made orthogonal by Löwdin's method, and our own script averages over energy, so counts and shares are approximate.", "A shell's centre is the mean energy of the middle 80% of its filled states, over all its element's atoms, and its marks are the means around their 10% and 90% points. Its count includes its share of the bonds, so a formally empty shell has one too.", "Energies are from the Fermi level, and states are counted down to −12 eV, or −17 for Sn 5s and Sn 5p. A shell may have gaps between its marks, so its centre is a mean and needn't be a level. Weight in a distant band can pull a mark far out, and the centre too.", "Densities of states are of both spins, and are converged to about 5%, except beside narrow peaks and in dips. Those at the Fermi level are averaged over about 0.1 eV, so beside a steep edge they take in its tail.", "The rest of the states lies in shells that aren't named, such as most elements' outer s, or in no orbital, as between the atoms. Most metals' empty p shells aren't projected on, so their neighbours' counts and shares take in part of that weight.", "These states are calculated without spin–orbit coupling, which would split Sn 5p."], "structure": {"cell": {"a": 3.949, "c": 11.365}, "sites": [["Pd", "1a", 0, 0, 0], ["Pd", "2e", 0, 0.5, 0.5], ["Pd", "2g", 0, 0, 0.3385], ["Pd", "4i", 0, 0.5, 0.1755], ["Cu", "2h", 0.5, 0.5, 0.339], ["Sn", "1c", 0.5, 0.5, 0]], "relaxed_in": "r²SCAN", "starting_structure": "a calculated one from the Alexandria database"}, "values": {"filled_shells": {"Pd 4d": {"electrons_per_atom": 9.3, "centre_eV": -2.68, "lower_mark_eV": -4.7, "upper_mark_eV": -0.7}, "Cu 3d": {"electrons_per_atom": 9.8, "centre_eV": -2.11, "lower_mark_eV": -3.7, "upper_mark_eV": -0.9}, "Sn 5s": {"electrons_per_atom": 1.3, "centre_eV": -8.04, "lower_mark_eV": -9.7, "upper_mark_eV": -1.4}, "Sn 5p": {"electrons_per_atom": 2.4, "centre_eV": -4.33, "lower_mark_eV": -6.0, "upper_mark_eV": -1.4}}, "states_at_the_fermi_level_per_eV_per_atom": 0.86, "mean_states_per_eV_per_atom_in_ranges_from_the_fermi_level": {"−1.5 to 0 eV": 1.6, "−0.3 to 0 eV": 0.98, "0 to 0.3 eV": 0.64, "0 to 1.5 eV": 0.35}, "shares_at_the_fermi_level_percent": {"Pd 4d": 85, "Cu 3d": 3, "Sn 5p": 2, "Sn 5s": 1, "the rest": 9}, "states_at_the_fermi_level_per_eV_per_atom_of_its_element": {"Pd 4d": 0.97, "Cu 3d": 0.17, "Sn 5s": 0.14, "Sn 5p": 0.19}}, "ground_state": {"method": "r²SCAN", "program": "our DFT code", "energy_above_hull_meV_per_atom": 31, "magnetic_order": "none"}, "notes_on_the_results": {"notes": ["Within 1.5 eV of the Fermi level the density of states, per eV and atom and averaged over about 0.1 eV, is highest (2.32) at −0.75 eV. Within 1.5 eV of the Fermi level it is lowest (0.20) at +1.45 eV."]}, "run_times": {"this_property": ["Our DFT code, r²SCAN single point with density of states (12 atoms, 243 k-points, 1,734-point k-mesh for the density of states): 11 s on 16 vCPUs (AMD EPYC)."]}}